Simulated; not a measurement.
{"formula": "AgCuSe", "space_group": "C2/m", "property": "orbital make-up of the electronic states", "method": {"name": "r²SCAN, with Löwdin's projections of the states", "program": "our DFT code", "known_error": "In our tests on 61 crystals, our DFT code and VASP agreed within 0.05 eV on a centre and 1 point on a share nine times in ten, but another choice of orbitals often changes a share by 10 to 60% of itself, and typically moves a centre by 0.1 eV, or by 0.3 for an early metal's d and 0.7 for a metal's p."}, "notes": ["Our DFT code projects the states on free atoms' orbitals, made orthogonal by Löwdin's method, and our own script averages over energy, so counts and shares are approximate.", "A shell's centre is the mean energy of the middle 80% of its filled states, over all its element's atoms, and its marks are the means around their 10% and 90% points. Its count includes its share of the bonds, so a formally empty shell has one too.", "Energies are from the Fermi level, and states are counted down to −12 eV, or −17 for Se 4p. A shell may have gaps between its marks, so its centre is a mean and needn't be a level. Weight in a distant band can pull a mark far out, and the centre too.", "Densities of states are of both spins, and are converged to about 5%, except beside narrow peaks and in dips. Those at the Fermi level are averaged over about 0.1 eV, so beside a steep edge they take in its tail.", "The rest of the states lies in shells that aren't named, such as most elements' outer s, or in no orbital, as between the atoms. Most metals' empty p shells aren't projected on, so their neighbours' counts and shares take in part of that weight.", "These states are calculated without spin–orbit coupling, which would split Se 4p.", "The remaining notes are on the crystal's structure and ground state.", "r²SCAN puts Cu's and Ag's filled d levels too high, so such a compound's gap is typically 0.6 to 1.1 eV too narrow, and can close."], "caution": "The crystal's structure or ground state is in some doubt; see the notes after the results.", "values": {"filled_shells": {"Ag 4d": {"electrons_per_atom": 9.9, "centre_eV": -4.12, "lower_mark_eV": -5.2, "upper_mark_eV": -2.5}, "Cu 3d": {"electrons_per_atom": 9.7, "centre_eV": -2.52, "lower_mark_eV": -4.1, "upper_mark_eV": -1.5}, "Se 4p": {"electrons_per_atom": 4.8, "centre_eV": -3.3, "lower_mark_eV": -5.7, "upper_mark_eV": -0.8}}, "states_at_the_fermi_level_per_eV_per_atom": 0.048, "mean_states_per_eV_per_atom_in_ranges_from_the_fermi_level": {"−1.5 to 0 eV": 0.58, "−0.3 to 0 eV": 0.1, "0 to 0.3 eV": 0.029, "0 to 1.5 eV": 0.078}, "shares_at_the_fermi_level_percent": {"Se 4p": 44, "Cu 3d": 22, "Ag 4d": 9, "the rest": 25}, "states_at_the_fermi_level_per_eV_per_atom_of_its_element": {"Ag 4d": 0.013, "Cu 3d": 0.031, "Se 4p": 0.063}}, "structure": {"cell": {"a": 7.688, "b": 5.139, "c": 6.198, "beta": 101.51}, "sites": [["Ag", "4i", 0.0522, 0, 0.2603], ["Cu", "4e", 0.25, 0.25, 0], ["Se", "4i", 0.2948, 0, 0.7063]], "relaxed_in": "r²SCAN", "starting_structure": "a calculated one from the Alexandria database"}, "ground_state": {"method": "r²SCAN", "program": "our DFT code", "energy_above_hull_meV_per_atom": 8, "magnetic_order": "none"}, "notes_on_the_results": {"notes": ["Within 1.5 eV of the Fermi level the density of states, per eV and atom and averaged over about 0.1 eV, is highest (1.12) at the lower end of that range. Within 1.5 eV of the Fermi level it is lowest (0.027) at +0.20 eV.", "The remaining notes are on the crystal's structure and ground state.", "Only estimates put some other structures of this formula higher, so one may still be lower. They rest partly on a stored DFT result in our DFT code's r²SCAN+rVV10, shifted by a fit to the scale of our DFT code's r²SCAN, and partly on a structure that a learned potential relaxed, and DFT didn't."]}, "run_times": {"this_property": ["Our DFT code, r²SCAN single point with density of states (6 atoms, 486 k-points, 2,816-point k-mesh for the density of states): 26 s on 16 vCPUs (Intel Xeon)."]}}